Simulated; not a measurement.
{"formula": "ZnGaAlTe4", "space_group": "I-4", "property": "surface energy and band edges", "of": {"face": "(1 1 0)", "terminations": ["Te, with ZnAl at 0.12 Å beneath it as cut", "GaTe2, with Te at 1.99 Å beneath it as cut"]}, "method": {"name": "r²SCAN+rVV10 on a slab", "program": "dft"}, "notes": ["The cut breaks 2.0 Al–Te (2.63 Å), 2.0 Ga–Te (2.63 Å) and 2.0 Zn–Te (2.65 Å) bonds per nm², for the two new faces together.", "The slab's two sides differ, so its energy and stress are their means, and any pair of numbers is in the order of the terminations.", "The slab is bare and stoichiometric. A learned potential (PET-OMat) chose its cut.", "The values leave out spin–orbit coupling.", "The remaining notes are on the crystal's structure and ground state.", "The gap in r²SCAN+rVV10 is typically 20 to 30% too narrow, by our tests.", "With spin–orbit coupling a gap in r²SCAN+rVV10 is usually too narrow, so it needn't be nearer the real one than the gap without."], "caution": "Some of these results are doubtful; see the notes after them.", "values": {"mean_surface_energy_J_per_m2": null, "ionisation_energy_eV": null, "electron_affinity_eV": null}, "structure": {"cell": {"a": 5.985, "c": 11.837}, "sites": [["Zn", "2a", 0, 0, 0], ["Ga", "2c", 0, 0.5, 0.25], ["Al", "2b", 0, 0, 0.5], ["Te", "8g", 0.2341, 0.263, 0.6328]], "relaxed_in": "r²SCAN+rVV10", "starting_structure": "a calculated one from the Open Quantum Materials Database", "slab": {"atoms": 42, "thickness_A": 25.4, "surface_cell": {"a": 7.28, "b": 7.28, "gamma": 108.9}}}, "ground_state": {"method": "r²SCAN+rVV10", "program": "dft", "energy_above_hull_meV_per_atom": 1, "magnetic_order": "none"}, "notes_on_the_results": {"notes": ["As cut, the slab has an electric field inside, from a polar cut or from charge that passes between its sides, and it wasn't relaxed. Another termination of this face needn't have one. Such a field tilts a slab's levels, and makes its energy depend on its thickness. So its figures are unreliable, and none is given as a value."], "on_the_method": {"known_error": "None applies, since it gives no value."}}, "run_times": {"this_property": ["The learned potential PET-OMat, first guess at the structure, which DFT may not use (7 atoms): 7 s on 4 vCPUs (AMD EPYC).", "The learned potential PET-OMat, screening and relaxations of candidate slabs, 4 runs (at most 128 atoms): from 59 s (1 face) to 4.0 min (14 faces) on 16 vCPUs (AMD EPYC), summing to 7.2 min.", "r²SCAN+rVV10 single point, 31 runs: from 10 s (56 atoms, 2 k-points, cell with vacuum) to 5.4 min (42 atoms, 50 k-points, cell with vacuum) on 16 vCPUs, summing to 44 min.", "r²SCAN+rVV10 single point, 5 runs: from 16 s (7 atoms, 60 k-points) to 31 s (7 atoms, 80 k-points) on 4 vCPUs (Intel Xeon), summing to 1.8 min.", "r²SCAN+rVV10 relaxation in a fixed cell, 6 runs (cell with vacuum): from 49 s (56 atoms, 6 k-points, 6 steps) to 4.2 min (84 atoms, 6 k-points, 6 steps) on 16 vCPUs, summing to 14 min.", "r²SCAN+rVV10 single point with band energies, 3 runs (cell with vacuum): from 2.0 min (84 atoms, 6 k-points, bands at 14 k-points) to 7.4 min (84 atoms, 6 k-points, bands at 17 k-points) on 16 vCPUs, summing to 13 min.", "r²SCAN+rVV10 single point with band energies, 2 runs (7 atoms, bands at 1 k-point): 9 s (32 k-points) and 10 s (75 k-points) on 4 vCPUs (Intel Xeon).", "HSE06 single point with band energies (7 atoms, 75 k-points, bands at 4 k-points): 24 s on 16 vCPUs (Intel Xeon).", "HSE06 single point, 3 runs (cell with vacuum): from 2.2 min (56 atoms, 2 k-points) to 7.0 min (56 atoms, 4 k-points) on 16 vCPUs, summing to 12 min.", "Together these used 24 vCPU-hours.", "These runs were for 9 cuts of its faces together."]}}